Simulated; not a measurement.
{"material": "amorphous Nb₀.₆Zr₀.₄O₁.₆₇N₀.₄₂ on 4H-SiC", "family": "amorphous insulators on GaN and silicon carbide", "design": {"channel": "4H-SiC", "host": "Nb", "guest": "Zr", "share": 0.4, "nitrogen": 0.2}, "what": "one periodic stack of amorphous Nb₀.₆Zr₀.₄O₁.₆₇N₀.₄₂ and 4H-SiC(0001), with two interfaces", "formula": "Nb18Zr12C120H24N14O60Si120", "method": "Quenched from the melt with the learned potential PET-MAD, and partly relaxed in r²SCAN with the channel's inner planes held. The barriers use this stack's line-up, HSE06 edges for the channel, and dielectric-dependent PBE0 edges for the vibrating glass. The channel is two mirrored halves, whose backs are capped with hydrogen and face each other across a gap.", "check_against_measurements": {"summary": "Barriers for holes were compared with 18 photoemission values from three groups, mostly of simple oxides on GaN. A change of insulator within one group's values was 0.63 eV off, against 1.03 eV for predicting no change, but among the metal oxides alone it was hardly better than predicting no change. Barriers for electrons failed the same check (1.6 eV off, no better than no change), and oxynitrides, the interface's own dipole and the other properties are unchecked.", "properties": {"barrier for holes": {"bar": "missed, with an error in a change of 0.63 eV, where 0.5 was allowed and predicting no change gives 1.03", "least_change_taken_as_resolved": "0.65 eV"}}, "failed": {"barrier for electrons": "an error in a change of 1.63 eV, against a bar of 0.50 and 1.60 for predicting no change"}}, "known_limit": "Against 12 measured cases on GaN and SiC, ten of this method's conduction edges were within about 0.8 eV, as often high as low. MgO's was about 3 eV too low, and that of an oxide of Al and Ti 1.5 eV too high. So a change in the barrier for electrons between insulators was no better than predicting none.", "caveats": ["By our own rule, a cell is partly crystallised if its cations' strongest Bragg peak is over half a perfect crystal's. Glassy ones have 0.15 to 0.4 of it, and some lie between.", "The hybrid's gaps of these glasses can miss those of real films by about 2 eV either way. Silica's is 9.9 eV against a measured 8.9 (Afanas'ev and Stesmans, 2000), and MgO's barriers on GaN are 2.3 eV for holes and 0.1 for electrons, against a measured 1.2 and 2.8 (Supardan and colleagues, 2019)."], "quench_ps": 14.4, "partly_crystallised": false, "strongest_bragg_peak_of_the_cations": 0.254, "barriers_ev": {"electrons": -0.833, "holes": 1.522}, "r2scan_gap_at_one_k_point_ev": 1.794, "largest_force_left_ev_angstrom": 0.068, "structure_from_learned_potential": {"lattice_angstrom": [[9.228, 5.328, 0.0], [-9.228, 5.328, 0.0], [0.0, 0.0, 43.864]], "sites_fractional": [["Si", 0.0045, 0.5033, 0.625], ["Si", 0.169, 0.8379, 0.6253], ["Si", 0.9998, 0.0032, 0.6247], ["Si", 0.1695, 0.3374, 0.6251], ["Si", 0.3362, 0.6713, 0.6237], ["Si", 0.3321, 0.1687, 0.6243], ["Si", 0.5004, 0.4988, 0.6254], ["Si", 0.6676, 0.8356, 0.6254], ["Si", 0.5037, 0.0114, 0.6262], ["Si", 0.6698, 0.3386, 0.6232], ["Si", 0.8346, 0.6689, 0.6251], ["Si", 0.8333, 0.1715, 0.6252], ["C", 0.1691, 0.6714, 0.6103], ["C", 0.3344, 0.0032, 0.6106], ["C", 0.1659, 0.1691, 0.6104], ["C", 0.336, 0.5029, 0.6104], ["C", 0.5029, 0.8406, 0.6118], ["C", 0.4997, 0.3339, 0.61], ["C", 0.6669, 0.6673, 0.6113], ["C", 0.8334, 0.0027, 0.6108], ["C", 0.6688, 0.1712, 0.6098], ["C", 0.8378, 0.5052, 0.6104], ["C", 0.0007, 0.8363, 0.611], ["C", 0.0025, 0.3363, 0.6105], ["Si", 0.1669, 0.6675, 0.5674], ["Si", 0.3337, 0.0005, 0.5676], ["Si", 0.1662, 0.1671, 0.5674], ["Si", 0.3336, 0.5001, 0.5674], ["Si", 0.5007, 0.8352, 0.568], ["Si", 0.4996, 0.3332, 0.5672], ["Si", 0.6666, 0.6665, 0.5678], ["Si", 0.8333, 0.0005, 0.5677], ["Si", 0.6669, 0.1671, 0.5673], ["Si", 0.8344, 0.5011, 0.5674], ["Si", 1.0, 0.8337, 0.5676], ["Si", 0.0004, 0.3337, 0.5676], ["C", 0.1667, 0.5, 0.5531], ["C", 0.3333, 0.8333, 0.5531], ["C", 0.1667, 1.0, 0.5531], ["C", 0.3333, 0.3333, 0.5531], ["C", 0.5, 0.6667, 0.5531], ["C", 0.5, 0.1667, 0.5531], ["C", 0.6667, 0.5, 0.5531], ["C", 0.8333, 0.8333, 0.5531], ["C", 0.6667, 1.0, 0.5531], ["C", 0.8333, 0.3333, 0.5531], ["C", 0.0, 0.6667, 0.5531], ["C", 0.0, 0.1667, 0.5531], ["Si", 0.1667, 0.5, 0.5099], ["Si", 0.3333, 0.8333, 0.5099], ["Si", 0.1667, 1.0, 0.5099], ["Si", 0.3333, 0.3333, 0.5099], ["Si", 0.5, 0.6667, 0.5099], ["Si", 0.5, 0.1667, 0.5099], ["Si", 0.6667, 0.5, 0.5099], ["Si", 0.8333, 0.8333, 0.5099], ["Si", 0.6667, 1.0, 0.5099], ["Si", 0.8333, 0.3333, 0.5099], ["Si", 0.0, 0.6667, 0.5099], ["Si", 0.0, 0.1667, 0.5099], ["C", 0.1667, 0.6667, 0.4956], ["C", 0.3333, 0.0, 0.4956], ["C", 0.1667, 0.1667, 0.4956], ["C", 0.3333, 0.5, 0.4956], ["C", 0.5, 0.8333, 0.4956], ["C", 0.5, 0.3333, 0.4956], ["C", 0.6667, 0.6667, 0.4956], ["C", 0.8333, 0.0, 0.4956], ["C", 0.6667, 0.1667, 0.4956], ["C", 0.8333, 0.5, 0.4956], ["C", 0.0, 0.8333, 0.4956], ["C", 0.0, 0.3333, 0.4956], ["Si", 0.1667, 0.6667, 0.4525], ["Si", 0.3333, 0.0, 0.4525], ["Si", 0.1667, 0.1667, 0.4525], ["Si", 0.3333, 0.5, 0.4525], ["Si", 0.5, 0.8333, 0.4525], ["Si", 0.5, 0.3333, 0.4525], ["Si", 0.6667, 0.6667, 0.4525], ["Si", 0.8333, 0.0, 0.4525], ["Si", 0.6667, 0.1667, 0.4525], ["Si", 0.8333, 0.5, 0.4525], ["Si", 0.0, 0.8333, 0.4525], ["Si", 0.0, 0.3333, 0.4525], ["C", 1.0, 0.5, 0.4383], ["C", 0.1667, 0.8333, 0.4383], ["C", 0.0, 0.0, 0.4383], ["C", 0.1667, 0.3333, 0.4383], ["C", 0.3333, 0.6667, 0.4383], ["C", 0.3333, 0.1667, 0.4383], ["C", 0.5, 0.5, 0.4383], ["C", 0.6667, 0.8333, 0.4383], ["C", 0.5, 1.0, 0.4383], ["C", 0.6667, 0.3333, 0.4383], ["C", 0.8333, 0.6667, 0.4383], ["C", 0.8333, 0.1667, 0.4383], ["Si", 1.0, 0.5, 0.3951], ["Si", 0.1667, 0.8333, 0.3951], ["Si", 0.0, 0.0, 0.3951], ["Si", 0.1667, 0.3333, 0.3951], ["Si", 0.3333, 0.6667, 0.3951], ["Si", 0.3333, 0.1667, 0.3951], ["Si", 0.5, 0.5, 0.3951], ["Si", 0.6667, 0.8333, 0.3951], ["Si", 0.5, 1.0, 0.3951], ["Si", 0.6667, 0.3333, 0.3951], ["Si", 0.8333, 0.6667, 0.3951], ["Si", 0.8333, 0.1667, 0.3951], ["C", 0.1667, 0.6667, 0.3808], ["C", 0.3333, 0.0, 0.3808], ["C", 0.1667, 0.1667, 0.3808], ["C", 0.3333, 0.5, 0.3808], ["C", 0.5, 0.8333, 0.3808], ["C", 0.5, 0.3333, 0.3808], ["C", 0.6667, 0.6667, 0.3808], ["C", 0.8333, 0.0, 0.3808], ["C", 0.6667, 0.1667, 0.3808], ["C", 0.8333, 0.5, 0.3808], ["C", 0.0, 0.8333, 0.3808], ["C", 0.0, 0.3333, 0.3808], ["H", 0.1667, 0.6667, 0.3564], ["H", 0.3333, 0.0, 0.3564], ["H", 0.1667, 0.1667, 0.3564], ["H", 0.3333, 0.5, 0.3564], ["H", 0.5, 0.8333, 0.3564], ["H", 0.5, 0.3333, 0.3564], ["H", 0.6667, 0.6667, 0.3564], ["H", 0.8333, 0.0, 0.3564], ["H", 0.6667, 0.1667, 0.3564], ["H", 0.8333, 0.5, 0.3564], ["H", 0.0, 0.8333, 0.3564], ["H", 0.0, 0.3333, 0.3564], ["Si", 0.9975, 0.4992, 0.9994], ["Si", 0.163, 0.836, 0.0005], ["Si", 0.9964, 0.002, 0.9998], ["Si", 0.1663, 0.3339, 0.9979], ["Si", 0.3331, 0.6678, 0.0009], ["Si", 0.3397, 0.1704, 0.9999], ["Si", 0.5003, 0.5022, 0.0009], ["Si", 0.6653, 0.8382, 0.9996], ["Si", 0.498, 0.9975, 0.0013], ["Si", 0.6674, 0.338, 0.0001], ["Si", 0.8349, 0.67, 0.9984], ["Si", 0.8312, 0.1679, 0.002], ["C", 0.1652, 0.668, 0.0135], ["C", 0.3322, 0.0001, 0.0149], ["C", 0.1676, 0.1678, 0.0127], ["C", 0.3315, 0.4999, 0.0139], ["C", 0.4988, 0.8327, 0.0156], ["C", 0.5018, 0.3371, 0.0154], ["C", 0.6674, 0.6705, 0.0133], ["C", 0.8321, 0.0012, 0.0153], ["C", 0.6637, 0.1685, 0.0143], ["C", 0.8337, 0.503, 0.0144], ["C", 0.9979, 0.8363, 0.0144], ["C", 0.0014, 0.3348, 0.0141], ["Si", 0.1663, 0.6669, 0.057], ["Si", 0.333, 1.0, 0.0575], ["Si", 0.1667, 0.1669, 0.0566], ["Si", 0.3327, 0.4995, 0.0572], ["Si", 0.5, 0.8331, 0.0579], ["Si", 0.5005, 0.334, 0.0577], ["Si", 0.6672, 0.6675, 0.0568], ["Si", 0.8332, 0.9997, 0.0577], ["Si", 0.6659, 0.1672, 0.0574], ["Si", 0.8333, 0.5007, 0.0571], ["Si", 0.9994, 0.8338, 0.0573], ["Si", 0.0008, 0.3338, 0.0571], ["C", 0.1667, 0.5, 0.0716], ["C", 0.3333, 0.8333, 0.0716], ["C", 0.1667, 1.0, 0.0716], ["C", 0.3333, 0.3333, 0.0716], ["C", 0.5, 0.6667, 0.0716], ["C", 0.5, 0.1667, 0.0716], ["C", 0.6667, 0.5, 0.0716], ["C", 0.8333, 0.8333, 0.0716], ["C", 0.6667, 1.0, 0.0716], ["C", 0.8333, 0.3333, 0.0716], ["C", 0.0, 0.6667, 0.0716], ["C", 0.0, 0.1667, 0.0716], ["Si", 0.1667, 0.5, 0.1148], ["Si", 0.3333, 0.8333, 0.1148], ["Si", 0.1667, 1.0, 0.1148], ["Si", 0.3333, 0.3333, 0.1148], ["Si", 0.5, 0.6667, 0.1148], ["Si", 0.5, 0.1667, 0.1148], ["Si", 0.6667, 0.5, 0.1148], ["Si", 0.8333, 0.8333, 0.1148], ["Si", 0.6667, 1.0, 0.1148], ["Si", 0.8333, 0.3333, 0.1148], ["Si", 0.0, 0.6667, 0.1148], ["Si", 0.0, 0.1667, 0.1148], ["C", 0.1667, 0.6667, 0.1292], ["C", 0.3333, 0.0, 0.1292], ["C", 0.1667, 0.1667, 0.1292], ["C", 0.3333, 0.5, 0.1292], ["C", 0.5, 0.8333, 0.1292], ["C", 0.5, 0.3333, 0.1292], ["C", 0.6667, 0.6667, 0.1292], ["C", 0.8333, 0.0, 0.1292], ["C", 0.6667, 0.1667, 0.1292], ["C", 0.8333, 0.5, 0.1292], ["C", 0.0, 0.8333, 0.1292], ["C", 0.0, 0.3333, 0.1292], ["Si", 0.1667, 0.6667, 0.1722], ["Si", 0.3333, 0.0, 0.1722], ["Si", 0.1667, 0.1667, 0.1722], ["Si", 0.3333, 0.5, 0.1722], ["Si", 0.5, 0.8333, 0.1722], ["Si", 0.5, 0.3333, 0.1722], ["Si", 0.6667, 0.6667, 0.1722], ["Si", 0.8333, 0.0, 0.1722], ["Si", 0.6667, 0.1667, 0.1722], ["Si", 0.8333, 0.5, 0.1722], ["Si", 0.0, 0.8333, 0.1722], ["Si", 0.0, 0.3333, 0.1722], ["C", 1.0, 0.5, 0.1864], ["C", 0.1667, 0.8333, 0.1864], ["C", 0.0, 0.0, 0.1864], ["C", 0.1667, 0.3333, 0.1864], ["C", 0.3333, 0.6667, 0.1864], ["C", 0.3333, 0.1667, 0.1864], ["C", 0.5, 0.5, 0.1864], ["C", 0.6667, 0.8333, 0.1864], ["C", 0.5, 1.0, 0.1864], ["C", 0.6667, 0.3333, 0.1864], ["C", 0.8333, 0.6667, 0.1864], ["C", 0.8333, 0.1667, 0.1864], ["Si", 1.0, 0.5, 0.2296], ["Si", 0.1667, 0.8333, 0.2296], ["Si", 0.0, 0.0, 0.2296], ["Si", 0.1667, 0.3333, 0.2296], ["Si", 0.3333, 0.6667, 0.2296], ["Si", 0.3333, 0.1667, 0.2296], ["Si", 0.5, 0.5, 0.2296], ["Si", 0.6667, 0.8333, 0.2296], ["Si", 0.5, 1.0, 0.2296], ["Si", 0.6667, 0.3333, 0.2296], ["Si", 0.8333, 0.6667, 0.2296], ["Si", 0.8333, 0.1667, 0.2296], ["C", 0.1667, 0.6667, 0.244], ["C", 0.3333, 0.0, 0.244], ["C", 0.1667, 0.1667, 0.244], ["C", 0.3333, 0.5, 0.244], ["C", 0.5, 0.8333, 0.244], ["C", 0.5, 0.3333, 0.244], ["C", 0.6667, 0.6667, 0.244], ["C", 0.8333, 0.0, 0.244], ["C", 0.6667, 0.1667, 0.244], ["C", 0.8333, 0.5, 0.244], ["C", 0.0, 0.8333, 0.244], ["C", 0.0, 0.3333, 0.244], ["H", 0.1667, 0.6667, 0.2684], ["H", 0.3333, 0.0, 0.2684], ["H", 0.1667, 0.1667, 0.2684], ["H", 0.3333, 0.5, 0.2684], ["H", 0.5, 0.8333, 0.2684], ["H", 0.5, 0.3333, 0.2684], ["H", 0.6667, 0.6667, 0.2684], ["H", 0.8333, 0.0, 0.2684], ["H", 0.6667, 0.1667, 0.2684], ["H", 0.8333, 0.5, 0.2684], ["H", 0.0, 0.8333, 0.2684], ["H", 0.0, 0.3333, 0.2684], ["Nb", 0.3211, 0.5254, 0.7586], ["O", 0.8407, 0.6743, 0.6635], ["O", 0.3606, 0.2713, 0.84], ["O", 0.9962, 0.0043, 0.6631], ["O", 0.002, 0.6572, 0.8465], ["Nb", 0.6199, 0.2058, 0.6928], ["O", 0.4707, 0.1613, 0.9036], ["O", 0.1584, 0.8503, 0.9631], ["O", 0.8778, 0.4118, 0.8137], ["O", 0.945, 0.6062, 0.7492], ["Zr", 0.2847, 0.138, 0.8765], ["O", 0.8686, 0.149, 0.8345], ["O", 0.8882, 0.0242, 0.7169], ["O", 0.3419, 0.3182, 0.9082], ["Zr", 0.2159, 0.9997, 0.6959], ["O", 0.3993, 0.8819, 0.9097], ["N", 0.0287, 0.3245, 0.7211], ["O", 0.3723, 0.0988, 0.7862], ["O", 0.693, 0.5241, 0.8485], ["N", 0.4846, 0.6262, 0.7875], ["O", 0.1498, 0.6515, 0.7132], ["O", 0.7939, 0.694, 0.7941], ["Nb", 0.4869, 0.7968, 0.9353], ["O", 0.3459, 0.6723, 0.9632], ["O", 0.5789, 0.9216, 0.853], ["O", 0.8251, 0.1576, 0.9654], ["Zr", 0.8234, 0.8422, 0.6918], ["Nb", 0.5419, 0.0636, 0.8738], ["Zr", 0.9091, 0.3831, 0.7514], ["Zr", 0.8547, 0.5055, 0.9318], ["O", 0.8037, 0.3912, 0.7123], ["Nb", 0.1573, 0.3268, 0.9157], ["O", 0.4833, 0.9741, 0.9641], ["Zr", 0.9425, 0.5967, 0.6937], ["N", 0.3514, 0.522, 0.7155], ["O", 0.1953, 0.4949, 0.904], ["Nb", 0.7586, 0.1991, 0.81], ["N", 0.8362, 0.1802, 0.6643], ["Nb", 0.1599, 0.815, 0.8318], ["N", 0.469, 0.2157, 0.7125], ["Nb", 0.9701, 0.8324, 0.9301], ["O", 0.5106, 0.0454, 0.663], ["O", 0.3338, 0.662, 0.661], ["Nb", 0.8251, 0.029, 0.9343], ["O", 0.1702, 0.3348, 0.9604], ["Nb", 0.6148, 0.5846, 0.813], ["N", 0.853, 0.6814, 0.9595], ["Nb", 0.1986, 0.5226, 0.6881], ["Zr", 0.05, 0.1626, 0.7547], ["O", 0.0055, 0.8225, 0.7114], ["N", 0.3842, 0.8033, 0.7674], ["O", 0.6741, 0.3479, 0.66], ["O", 0.8704, 0.4185, 0.8897], ["Nb", 0.4984, 0.3568, 0.9361], ["Zr", 0.332, 0.996, 0.9375], ["O", 0.6691, 0.9917, 0.9047], ["Zr", 0.3692, 0.3418, 0.6951], ["O", 0.9865, 0.4916, 0.9626], ["O", 0.1194, 0.1892, 0.8755], ["Nb", 0.3384, 0.2427, 0.798], ["Zr", 0.4789, 0.7956, 0.8118], ["O", 0.1681, 0.9916, 0.9117], ["O", 0.3163, 0.1661, 0.6618], ["N", 0.6623, 0.2246, 0.8487], ["O", 0.1253, 0.9673, 0.8469], ["O", 0.1731, 0.157, 0.7132], ["O", 0.3633, 0.9974, 0.8551], ["O", 0.6, 0.0093, 0.7959], ["O", 0.4918, 0.4776, 0.6624], ["O", 0.6584, 0.4609, 0.9121], ["N", 0.175, 0.3421, 0.6653], ["O", 0.8225, 0.8744, 0.8464], ["N", 0.0248, 0.5149, 0.6638], ["O", 0.6287, 0.0752, 0.7219], ["O", 0.9519, 0.2055, 0.9147], ["O", 0.6974, 0.255, 0.7705], ["N", 0.3731, 0.1799, 0.9618], ["O", 0.142, 0.5344, 0.7673], ["O", 0.5335, 0.6993, 0.9049], ["Nb", 0.678, 0.8321, 0.876], ["O", 0.1196, 0.8026, 0.7895], ["N", 0.6588, 0.8579, 0.9605], ["Zr", 0.5009, 0.0508, 0.7563], ["O", 0.5367, 0.4038, 0.7947], ["O", 0.9764, 0.9983, 0.9618], ["O", 0.673, 0.3557, 0.9626], ["Nb", 0.8927, 0.7561, 0.756], ["Nb", 0.8217, 0.4562, 0.8525], ["O", 0.9783, 0.6931, 0.9076], ["O", 0.2912, 0.7451, 0.8301], ["N", 0.8407, 0.8814, 0.9075], ["Nb", 0.9838, 0.1891, 0.6876], ["O", 0.1189, 0.1499, 0.8023], ["O", 0.915, 0.2176, 0.7763], ["O", 0.7395, 0.7121, 0.7303], ["N", 0.2758, 0.3338, 0.7649], ["O", 0.1707, 0.8496, 0.6625], ["Nb", 0.1998, 0.7455, 0.7546], ["O", 0.9895, 0.9501, 0.7637], ["Zr", 0.001, 0.0697, 0.8405], ["O", 0.5539, 0.6817, 0.8435], ["O", 0.6774, 0.8298, 0.6626], ["O", 0.4996, 0.4939, 0.9633], ["O", 0.2878, 0.9349, 0.7326]]}, "structure_after_r2scan": {"lattice_angstrom": [[9.228, 5.328, 0.0], [-9.228, 5.328, 0.0], [0.0, 0.0, 43.864]], "sites_fractional": [["Si", 0.0028, 0.5006, 0.6246], ["Si", 0.1681, 0.8353, 0.6247], ["Si", 0.9979, 0.9991, 0.6243], ["Si", 0.1673, 0.334, 0.6248], ["Si", 0.3345, 0.6679, 0.6235], ["Si", 0.3299, 0.165, 0.6241], ["Si", 0.4984, 0.4955, 0.6255], ["Si", 0.6664, 0.8324, 0.625], ["Si", 0.5018, 0.0078, 0.6254], ["Si", 0.669, 0.3355, 0.6238], ["Si", 0.8332, 0.6655, 0.6245], ["Si", 0.8321, 0.1676, 0.6249], ["C", 0.1682, 0.669, 0.6102], ["C", 0.3332, 0.0009, 0.6103], ["C", 0.1645, 0.1664, 0.6104], ["C", 0.3345, 0.5002, 0.6104], ["C", 0.5013, 0.8373, 0.6118], ["C", 0.499, 0.3312, 0.6104], ["C", 0.6652, 0.6642, 0.6112], ["C", 0.8321, 0.9996, 0.6105], ["C", 0.6678, 0.1688, 0.6099], ["C", 0.8358, 0.5019, 0.6103], ["C", 0.9995, 0.8332, 0.6107], ["C", 0.0008, 0.3335, 0.6104], ["Si", 0.1667, 0.6671, 0.5674], ["Si", 0.3335, 0.0002, 0.5674], ["Si", 0.1659, 0.1666, 0.5673], ["Si", 0.3333, 0.4995, 0.5674], ["Si", 0.5004, 0.8345, 0.5678], ["Si", 0.4996, 0.3327, 0.5674], ["Si", 0.6662, 0.6658, 0.5677], ["Si", 0.8331, 1.0, 0.5675], ["Si", 0.6668, 0.1669, 0.5673], ["Si", 0.834, 0.5004, 0.5673], ["Si", 0.9998, 0.8332, 0.5675], ["Si", 0.0002, 0.3333, 0.5675], ["C", 0.1667, 0.5, 0.5531], ["C", 0.3333, 0.8333, 0.5531], ["C", 0.1667, 1.0, 0.5531], ["C", 0.3333, 0.3333, 0.5531], ["C", 0.5, 0.6667, 0.5531], ["C", 0.5, 0.1667, 0.5531], ["C", 0.6667, 0.5, 0.5531], ["C", 0.8333, 0.8333, 0.5531], ["C", 0.6667, 1.0, 0.5531], ["C", 0.8333, 0.3333, 0.5531], ["C", 0.0, 0.6667, 0.5531], ["C", 0.0, 0.1667, 0.5531], ["Si", 0.1667, 0.5, 0.5099], ["Si", 0.3333, 0.8333, 0.5099], ["Si", 0.1667, 1.0, 0.5099], ["Si", 0.3333, 0.3333, 0.5099], ["Si", 0.5, 0.6667, 0.5099], ["Si", 0.5, 0.1667, 0.5099], ["Si", 0.6667, 0.5, 0.5099], ["Si", 0.8333, 0.8333, 0.5099], ["Si", 0.6667, 1.0, 0.5099], ["Si", 0.8333, 0.3333, 0.5099], ["Si", 0.0, 0.6667, 0.5099], ["Si", 0.0, 0.1667, 0.5099], ["C", 0.1667, 0.6667, 0.4956], ["C", 0.3333, 0.0, 0.4956], ["C", 0.1667, 0.1667, 0.4956], ["C", 0.3333, 0.5, 0.4956], ["C", 0.5, 0.8333, 0.4956], ["C", 0.5, 0.3333, 0.4956], ["C", 0.6667, 0.6667, 0.4956], ["C", 0.8333, 0.0, 0.4956], ["C", 0.6667, 0.1667, 0.4956], ["C", 0.8333, 0.5, 0.4956], ["C", 0.0, 0.8333, 0.4956], ["C", 0.0, 0.3333, 0.4956], ["Si", 0.1667, 0.6667, 0.4525], ["Si", 0.3333, 0.0, 0.4525], ["Si", 0.1667, 0.1667, 0.4525], ["Si", 0.3333, 0.5, 0.4525], ["Si", 0.5, 0.8333, 0.4525], ["Si", 0.5, 0.3333, 0.4525], ["Si", 0.6667, 0.6667, 0.4525], ["Si", 0.8333, 0.0, 0.4525], ["Si", 0.6667, 0.1667, 0.4525], ["Si", 0.8333, 0.5, 0.4525], ["Si", 0.0, 0.8333, 0.4525], ["Si", 0.0, 0.3333, 0.4525], ["C", 1.0, 0.5, 0.4383], ["C", 0.1667, 0.8333, 0.4383], ["C", 0.0, 0.0, 0.4383], ["C", 0.1667, 0.3333, 0.4383], ["C", 0.3333, 0.6667, 0.4383], ["C", 0.3333, 0.1667, 0.4383], ["C", 0.5, 0.5, 0.4383], ["C", 0.6667, 0.8333, 0.4383], ["C", 0.5, 1.0, 0.4383], ["C", 0.6667, 0.3333, 0.4383], ["C", 0.8333, 0.6667, 0.4383], ["C", 0.8333, 0.1667, 0.4383], ["Si", 1.0, 0.5, 0.3951], ["Si", 0.1667, 0.8333, 0.3951], ["Si", 0.0, 0.0, 0.3951], ["Si", 0.1667, 0.3333, 0.3951], ["Si", 0.3333, 0.6667, 0.3951], ["Si", 0.3333, 0.1667, 0.3951], ["Si", 0.5, 0.5, 0.3951], ["Si", 0.6667, 0.8333, 0.3951], ["Si", 0.5, 1.0, 0.3951], ["Si", 0.6667, 0.3333, 0.3951], ["Si", 0.8333, 0.6667, 0.3951], ["Si", 0.8333, 0.1667, 0.3951], ["C", 0.1667, 0.6667, 0.3808], ["C", 0.3333, 0.0, 0.3808], ["C", 0.1667, 0.1667, 0.3808], ["C", 0.3333, 0.5, 0.3808], ["C", 0.5, 0.8333, 0.3808], ["C", 0.5, 0.3333, 0.3808], ["C", 0.6667, 0.6667, 0.3808], ["C", 0.8333, 0.0, 0.3808], ["C", 0.6667, 0.1667, 0.3808], ["C", 0.8333, 0.5, 0.3808], ["C", 0.0, 0.8333, 0.3808], ["C", 0.0, 0.3333, 0.3808], ["H", 0.1667, 0.6667, 0.3564], ["H", 0.3333, 0.0, 0.3564], ["H", 0.1667, 0.1667, 0.3564], ["H", 0.3333, 0.5, 0.3564], ["H", 0.5, 0.8333, 0.3564], ["H", 0.5, 0.3333, 0.3564], ["H", 0.6667, 0.6667, 0.3564], ["H", 0.8333, 0.0, 0.3564], ["H", 0.6667, 0.1667, 0.3564], ["H", 0.8333, 0.5, 0.3564], ["H", 0.0, 0.8333, 0.3564], ["H", 0.0, 0.3333, 0.3564], ["Si", 0.9979, 0.4967, 0.9995], ["Si", 0.1628, 0.8334, 0.0008], ["Si", 0.9966, 0.9994, 0.9998], ["Si", 0.1663, 0.3315, 0.9977], ["Si", 0.3327, 0.665, 0.001], ["Si", 0.3397, 0.1681, 0.9997], ["Si", 0.4998, 0.4994, 0.0009], ["Si", 0.6651, 0.8349, 0.9999], ["Si", 0.498, 0.9946, 0.0013], ["Si", 0.6675, 0.3352, 0.0002], ["Si", 0.8345, 0.6662, 0.9988], ["Si", 0.8316, 0.1654, 0.0016], ["C", 0.1652, 0.6659, 0.0134], ["C", 0.3324, 0.9982, 0.0147], ["C", 0.1677, 0.1657, 0.0125], ["C", 0.3314, 0.4975, 0.0137], ["C", 0.4987, 0.8303, 0.0155], ["C", 0.5018, 0.3351, 0.0152], ["C", 0.6671, 0.6674, 0.0132], ["C", 0.8324, 0.9992, 0.0151], ["C", 0.6642, 0.166, 0.014], ["C", 0.8339, 0.5001, 0.0144], ["C", 0.9978, 0.8339, 0.0144], ["C", 0.0012, 0.3323, 0.0138], ["Si", 0.1662, 0.6665, 0.0571], ["Si", 0.333, 0.9997, 0.0575], ["Si", 0.1667, 0.1665, 0.0566], ["Si", 0.3326, 0.499, 0.0572], ["Si", 0.4999, 0.8326, 0.0579], ["Si", 0.5004, 0.3336, 0.0577], ["Si", 0.6671, 0.6669, 0.0569], ["Si", 0.8332, 0.9994, 0.0576], ["Si", 0.666, 0.1667, 0.0574], ["Si", 0.8333, 0.5001, 0.0572], ["Si", 0.9993, 0.8334, 0.0573], ["Si", 0.0007, 0.3332, 0.057], ["C", 0.1667, 0.5, 0.0716], ["C", 0.3333, 0.8333, 0.0716], ["C", 0.1667, 1.0, 0.0716], ["C", 0.3333, 0.3333, 0.0716], ["C", 0.5, 0.6667, 0.0716], ["C", 0.5, 0.1667, 0.0716], ["C", 0.6667, 0.5, 0.0716], ["C", 0.8333, 0.8333, 0.0716], ["C", 0.6667, 1.0, 0.0716], ["C", 0.8333, 0.3333, 0.0716], ["C", 0.0, 0.6667, 0.0716], ["C", 0.0, 0.1667, 0.0716], ["Si", 0.1667, 0.5, 0.1148], ["Si", 0.3333, 0.8333, 0.1148], ["Si", 0.1667, 1.0, 0.1148], ["Si", 0.3333, 0.3333, 0.1148], ["Si", 0.5, 0.6667, 0.1148], ["Si", 0.5, 0.1667, 0.1148], ["Si", 0.6667, 0.5, 0.1148], ["Si", 0.8333, 0.8333, 0.1148], ["Si", 0.6667, 1.0, 0.1148], ["Si", 0.8333, 0.3333, 0.1148], ["Si", 0.0, 0.6667, 0.1148], ["Si", 0.0, 0.1667, 0.1148], ["C", 0.1667, 0.6667, 0.1292], ["C", 0.3333, 0.0, 0.1292], ["C", 0.1667, 0.1667, 0.1292], ["C", 0.3333, 0.5, 0.1292], ["C", 0.5, 0.8333, 0.1292], ["C", 0.5, 0.3333, 0.1292], ["C", 0.6667, 0.6667, 0.1292], ["C", 0.8333, 0.0, 0.1292], ["C", 0.6667, 0.1667, 0.1292], ["C", 0.8333, 0.5, 0.1292], ["C", 0.0, 0.8333, 0.1292], ["C", 0.0, 0.3333, 0.1292], ["Si", 0.1667, 0.6667, 0.1722], ["Si", 0.3333, 0.0, 0.1722], ["Si", 0.1667, 0.1667, 0.1722], ["Si", 0.3333, 0.5, 0.1722], ["Si", 0.5, 0.8333, 0.1722], ["Si", 0.5, 0.3333, 0.1722], ["Si", 0.6667, 0.6667, 0.1722], ["Si", 0.8333, 0.0, 0.1722], ["Si", 0.6667, 0.1667, 0.1722], ["Si", 0.8333, 0.5, 0.1722], ["Si", 0.0, 0.8333, 0.1722], ["Si", 0.0, 0.3333, 0.1722], ["C", 1.0, 0.5, 0.1864], ["C", 0.1667, 0.8333, 0.1864], ["C", 0.0, 0.0, 0.1864], ["C", 0.1667, 0.3333, 0.1864], ["C", 0.3333, 0.6667, 0.1864], ["C", 0.3333, 0.1667, 0.1864], ["C", 0.5, 0.5, 0.1864], ["C", 0.6667, 0.8333, 0.1864], ["C", 0.5, 1.0, 0.1864], ["C", 0.6667, 0.3333, 0.1864], ["C", 0.8333, 0.6667, 0.1864], ["C", 0.8333, 0.1667, 0.1864], ["Si", 1.0, 0.5, 0.2296], ["Si", 0.1667, 0.8333, 0.2296], ["Si", 0.0, 0.0, 0.2296], ["Si", 0.1667, 0.3333, 0.2296], ["Si", 0.3333, 0.6667, 0.2296], ["Si", 0.3333, 0.1667, 0.2296], ["Si", 0.5, 0.5, 0.2296], ["Si", 0.6667, 0.8333, 0.2296], ["Si", 0.5, 1.0, 0.2296], ["Si", 0.6667, 0.3333, 0.2296], ["Si", 0.8333, 0.6667, 0.2296], ["Si", 0.8333, 0.1667, 0.2296], ["C", 0.1667, 0.6667, 0.244], ["C", 0.3333, 0.0, 0.244], ["C", 0.1667, 0.1667, 0.244], ["C", 0.3333, 0.5, 0.244], ["C", 0.5, 0.8333, 0.244], ["C", 0.5, 0.3333, 0.244], ["C", 0.6667, 0.6667, 0.244], ["C", 0.8333, 0.0, 0.244], ["C", 0.6667, 0.1667, 0.244], ["C", 0.8333, 0.5, 0.244], ["C", 0.0, 0.8333, 0.244], ["C", 0.0, 0.3333, 0.244], ["H", 0.1667, 0.6667, 0.2684], ["H", 0.3333, 0.0, 0.2684], ["H", 0.1667, 0.1667, 0.2684], ["H", 0.3333, 0.5, 0.2684], ["H", 0.5, 0.8333, 0.2684], ["H", 0.5, 0.3333, 0.2684], ["H", 0.6667, 0.6667, 0.2684], ["H", 0.8333, 0.0, 0.2684], ["H", 0.6667, 0.1667, 0.2684], ["H", 0.8333, 0.5, 0.2684], ["H", 0.0, 0.8333, 0.2684], ["H", 0.0, 0.3333, 0.2684], ["Nb", 0.3085, 0.505, 0.7592], ["O", 0.8372, 0.6669, 0.6629], ["O", 0.3612, 0.2526, 0.8387], ["O", 0.9917, 0.9958, 0.6626], ["O", 0.9895, 0.6334, 0.8464], ["Nb", 0.613, 0.1925, 0.6928], ["O", 0.471, 0.1518, 0.9035], ["O", 0.157, 0.8468, 0.9631], ["O", 0.8726, 0.3882, 0.8135], ["O", 0.936, 0.5921, 0.7506], ["Zr", 0.2857, 0.1276, 0.8765], ["O", 0.8669, 0.1268, 0.8334], ["O", 0.8828, 0.0113, 0.7167], ["O", 0.3438, 0.3115, 0.9077], ["Zr", 0.214, 0.9888, 0.6959], ["O", 0.3999, 0.8756, 0.9097], ["N", 0.0223, 0.311, 0.7217], ["O", 0.3697, 0.0807, 0.7842], ["O", 0.6805, 0.4925, 0.8471], ["N", 0.4675, 0.5993, 0.7889], ["O", 0.1335, 0.6294, 0.7141], ["O", 0.7787, 0.6776, 0.7934], ["Nb", 0.4877, 0.789, 0.9358], ["O", 0.3437, 0.6665, 0.9631], ["O", 0.5749, 0.9022, 0.8541], ["O", 0.8256, 0.153, 0.9647], ["Zr", 0.8188, 0.832, 0.691], ["Nb", 0.5357, 0.0432, 0.8752], ["Zr", 0.9028, 0.3671, 0.7527], ["Zr", 0.8551, 0.4965, 0.9317], ["O", 0.7953, 0.3747, 0.7139], ["Nb", 0.1586, 0.3183, 0.9155], ["O", 0.4836, 0.9685, 0.9641], ["Zr", 0.9266, 0.5761, 0.6933], ["N", 0.3424, 0.5133, 0.7159], ["O", 0.1939, 0.4833, 0.9025], ["Nb", 0.7517, 0.1749, 0.8104], ["N", 0.8357, 0.171, 0.6641], ["Nb", 0.151, 0.792, 0.8334], ["N", 0.4594, 0.2009, 0.711], ["Nb", 0.9708, 0.8223, 0.9309], ["O", 0.5075, 0.0391, 0.6622], ["O", 0.3291, 0.6556, 0.661], ["Nb", 0.8267, 0.0218, 0.9346], ["O", 0.1707, 0.331, 0.9601], ["Nb", 0.6045, 0.5607, 0.8131], ["N", 0.8516, 0.6744, 0.9596], ["Nb", 0.1956, 0.5171, 0.6878], ["Zr", 0.042, 0.1429, 0.7546], ["O", 0.9984, 0.8063, 0.7112], ["N", 0.3749, 0.781, 0.7681], ["O", 0.6804, 0.3454, 0.6609], ["O", 0.8699, 0.4065, 0.8901], ["Nb", 0.5003, 0.3539, 0.9363], ["Zr", 0.3328, 0.9909, 0.9381], ["O", 0.6682, 0.9786, 0.9054], ["Zr", 0.3619, 0.3328, 0.6946], ["O", 0.9882, 0.4885, 0.9625], ["O", 0.1224, 0.1788, 0.8746], ["Nb", 0.3342, 0.2224, 0.7968], ["Zr", 0.4691, 0.7724, 0.8136], ["O", 0.1698, 0.9845, 0.9117], ["O", 0.3108, 0.1591, 0.6616], ["N", 0.6628, 0.2031, 0.8492], ["O", 0.1238, 0.9493, 0.8478], ["O", 0.1661, 0.1438, 0.7121], ["O", 0.3624, 0.9806, 0.8552], ["O", 0.5935, 0.9832, 0.7963], ["O", 0.4866, 0.4717, 0.6626], ["O", 0.6592, 0.4529, 0.9115], ["N", 0.1706, 0.3355, 0.6653], ["O", 0.8196, 0.857, 0.8468], ["N", 0.0204, 0.5084, 0.6636], ["O", 0.6198, 0.0575, 0.721], ["O", 0.9541, 0.193, 0.9135], ["O", 0.6891, 0.2281, 0.771], ["N", 0.3748, 0.1761, 0.9614], ["O", 0.1327, 0.5185, 0.768], ["O", 0.529, 0.6869, 0.9057], ["Nb", 0.6771, 0.8156, 0.8768], ["O", 0.1168, 0.7871, 0.7912], ["N", 0.6586, 0.8509, 0.9606], ["Zr", 0.4981, 0.0261, 0.7567], ["O", 0.5297, 0.3856, 0.7918], ["O", 0.9766, 0.9925, 0.9616], ["O", 0.6725, 0.3515, 0.9625], ["Nb", 0.8796, 0.7373, 0.7552], ["Nb", 0.8126, 0.4296, 0.8523], ["O", 0.9835, 0.6856, 0.9083], ["O", 0.2822, 0.7221, 0.8323], ["N", 0.8387, 0.8695, 0.9082], ["Nb", 0.9809, 0.1801, 0.688], ["O", 0.1161, 0.1288, 0.8019], ["O", 0.9092, 0.1981, 0.7761], ["O", 0.73, 0.695, 0.7286], ["N", 0.2681, 0.3136, 0.7639], ["O", 0.1722, 0.8466, 0.662], ["Nb", 0.1926, 0.7306, 0.7552], ["O", 0.9819, 0.9304, 0.7633], ["Zr", 0.0004, 0.0514, 0.8406], ["O", 0.5516, 0.6623, 0.844], ["O", 0.6756, 0.8259, 0.6622], ["O", 0.4994, 0.4905, 0.963], ["O", 0.2823, 0.9136, 0.7321]]}, "definitions": "The barrier for holes is the channel's valence edge less the insulator's, and that for electrons is the insulator's conduction edge less the channel's. By our own rule, the glass's valence edge passes over one filled level for every 20 anions, which in oxides usually puts it 0.2 to 0.7 eV under the highest, and with nitrogen can put it further. Its conduction edge passes over up to as many empty levels that are spread over fewer than ten atoms.", "run_times": ["r²SCAN and HSE06 on the channel's crystal (8 atoms): 8 s on 16 vCPUs (Intel Xeon).", "melt, quench and vibrations of the glass with PET-MAD, 6 runs (102 atoms): 4,141 to 4,294 s each on 4 vCPUs (AMD EPYC).", "r²SCAN relaxation of the glass in the DFT code, 6 runs (102 atoms): 240 to 1,020 s each on 16 vCPUs (Intel Xeon).", "levels of the glass in the DFT code, once with HSE06 and twice with dielectric-dependent PBE0, 6 runs (102 atoms): 253 to 1,214 s each on 16 vCPUs (AMD EPYC, Intel Xeon).", "melt and quench of the insulator on the channel with PET-MAD, 10 runs (272 atoms): 1,066 to 2,393 s each on 16 vCPUs (AMD EPYC, Intel Xeon).", "r²SCAN relaxation of the stack in the DFT code, 10 runs (368 atoms): 177 to 637 s each on 16 vCPUs (AMD EPYC, Intel Xeon)."]}